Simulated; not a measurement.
{"series": "Cr in place of Ga at the dislocations of GaN", "what_changes": "the dislocation", "about": "These values are gathered from the members' own records, and the series may have further members that aren't given here. A pair of members is compared in the methods that have both. The methods disagree on it if two put it in opposite orders, each by more than any stated margin, and it's otherwise too close to tell if one is within that margin. Signs are counted likewise. A percentage is null where the mean size is within the margin. Agreement between methods doesn't show that they're right.", "quantities": [{"quantity": "the binding energy at the best place found, with the Fermi level at mid-gap unless a note says otherwise, in eV (positive for attraction)", "methods_and_checks": ["Plane-wave PAW DFT, on periodic arrays of dislocations 1 to 4 nm apart. r²SCAN relaxed the structures, and the other methods are single points. This kind of calculation missed its small check against measurements. In Si, r²SCAN binds neutral O 44% and neutral B 90% more strongly than measured, and neutral Au 53% more weakly, though measurements average over sites. A weaker check of sites, mostly against images of nitride alloys, passed with 9 of 10: in eight cases in GaN, AlN and diamond (four from one experiment) r²SCAN puts the solute on the observed side of the core, as its size alone would, and in GaN it picks the dislocation that gathers more Al, but not the one that gathers more Mg. Binding energies in other hosts, and the charge levels, are unchecked."], "members": [{"member": "perfect basal screw dislocation (shuffle set)", "note": "Its charge is 0 at the core and +1 in the perfect crystal.", "r²SCAN": 0.47, "HSE06": 0.66, "dielectric-dependent r²SCAN hybrid": 0.82}, {"member": "threading edge (a-type) dislocation (5/7 ring)", "note": "Its charge is 0 at the core and +1 in the perfect crystal. Its Fermi level is 51% of the way up the gap.", "r²SCAN": 0.88, "HSE06": 0.52, "dielectric-dependent r²SCAN hybrid": 0.69}, {"member": "threading edge (a-type) dislocation (8 ring)", "note": "Its charge is 0 at the core and +1 in the perfect crystal. Its record lists doubts.", "r²SCAN": 0.81, "HSE06": 0.93, "dielectric-dependent r²SCAN hybrid": 1.02}, {"member": "threading screw (c-type) dislocation", "note": "Its charge is +1 at the core and +1 in the perfect crystal.", "r²SCAN": 1.08, "HSE06": 1.16, "dielectric-dependent r²SCAN hybrid": 1.12}, {"member": "threading mixed (a+c) dislocation", "note": "Its charge is 0 at the core and +1 in the perfect crystal. Its record lists doubts.", "r²SCAN": 0.84, "HSE06": 1.03, "dielectric-dependent r²SCAN hybrid": 1.12}], "agreement": {"margin": 0.03, "all methods": {"on_each_member's_sign": {"agree": 5, "disagree": 0}, "on_each_pair's_order": {"agree": 5, "disagree": 3, "too_close_to_tell": 2}}, "HSE06 against r²SCAN": {"on_each_member's_sign": {"agree": 5, "disagree": 0}, "on_each_pair's_order": {"agree": 6, "disagree": 3, "too_close_to_tell": 1}, "mean_difference": 0.044, "mean_absolute_difference_as_percent_of_the_mean_size": 23.0, "mean_absolute_difference_in_changes_between_members_as_percent_of_their_mean_size": 93.8}, "dielectric-dependent r²SCAN hybrid against r²SCAN": {"on_each_member's_sign": {"agree": 5, "disagree": 0}, "on_each_pair's_order": {"agree": 5, "disagree": 3, "too_close_to_tell": 2}, "mean_difference": 0.138, "mean_absolute_difference_as_percent_of_the_mean_size": 26.2, "mean_absolute_difference_in_changes_between_members_as_percent_of_their_mean_size": 102.3}}}]}